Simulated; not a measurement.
{"material": "Co(0001) on ZrO₂(−111) (baddeleyite structure)", "family": "metal films on oxides and halides", "design": {"metal": "Co(0001)", "substrate": "ZrO2(-111)"}, "interface": "Co(0001) on ZrO₂(−111) (baddeleyite structure)", "metal_structure": "hcp", "model": "A clean film on a clean face, at 0 K. It is strained to a common cell with at least six of its atoms to a layer, and never to a smaller one or a multiple of that, even where the two lattices match, so it usually meets the face at many different sites. The work of adhesion is the work to part them, or twice the metal's surface energy if that is less. The contact angle follows from it by the Young–Dupré equation.", "method": "r²SCAN+rVV10 with PAW at 450 eV, in the DFT code. The learned potential PET-MAD searched for the face's reconstruction and the film's placing, and DFT relaxed the lowest that it found, with the ceramic's lower half held and the film's outer layers rigid. There is no dipole correction. Each material's crystal and surface energy, and an insulator's band edges, were calculated once beforehand, and aren't among this design's timed runs.", "check_against_measurements": {"summary": "The work of adhesion was compared with published wetting, mostly read at second hand (Harding 1970, Ogino 1973, Li 1992, Gladkikh 2015, and others). Nearly all is of liquid drops, whose works were divided by 0.78, the median ratio of the liquids' measured tensions to the calculated surface energies. On 46 pairs, changes were 0.73 J/m² off, against 0.84 for predicting none, but changes of substrate alone were no better than predicting none, and Fe, Co and Ni on silica came out about 1 J/m² too low. So the least change is supported only for a change of metal. A single contact angle, fitted to all pairs, does better, at 0.60. Pairs that reacted in the laboratory were left out, though some are allowed here, such as Ti on MgO. The angle was not scored, and the height and the barrier are unchecked. Three pairs that were found later, on Y₂O₃ and BaTiO₃, were missed by 0.4 to 0.6 J/m², and leave those figures nearly as they are. Only 16 of the listed crystals were compared, so the rest are unchecked, as are films of Sb, Bi and compounds.", "properties": {"work of adhesion": {"bar": "missed, with an error in a change of 0.73 J/m² where at most 0.45 was allowed, and 73% of signs right where 80% were needed", "least_change_taken_as_resolved": "0.8 J/m²"}}, "failed": {"a work of adhesion's change between two substrates": "an error in a change of 0.68 J/m², against a bar of 0.45 and 0.60 for predicting no change"}}, "warnings": ["The pair was screened for reactions by a potential with no spin, which can miss this metal's."], "work_of_adhesion_J_per_m2": 1.41, "work_to_part_J_per_m2": 1.41, "work_to_part_before_sides_relax_J_per_m2": 2.09, "work_to_part_by_PET_MAD_J_per_m2": 1.48, "contact_angle_degrees": 117, "metal_surface_energy_J_per_m2": 2.55, "ceramic_surface_energy_mean_of_both_faces_J_per_m2": 1.38, "first_layer_above_highest_ceramic_atom_angstrom": 1.45, "first_layer_to_nearest_ceramic_atom": {"Co–O": {"least_angstrom": 1.93, "mean_angstrom": 2.34}, "Co–Zr": {"least_angstrom": 2.69, "mean_angstrom": 3.06}}, "area_angstrom2": 88.7, "film_principal_strains": [0.0369, -0.0434], "angle_as_laid_between_film_shortest_in_plane_bond_and_face_shortest_repeat_degrees": 17.9, "k_mesh": [4, 2, 1], "electron_barrier_with_HSE06_edges_eV": 1.58, "ceramic_HSE06_gap_on_its_mesh_eV": 5.23, "barrier_range_over_the_middle_atoms_eV": 0.74, "barrier_definition": "The bulk's HSE06 conduction edge, lined up on the electrostatic potential at the slab's middle atoms, less the slab's r²SCAN+rVV10 Fermi level. The range is the span of those atoms' line-ups. That span is between single sites of a thin, relaxed slab, and isn't the mean's error. In 101 test designs the innermost atoms alone moved the mean by at most about 0.25 eV.", "bulk_HSE06_and_r2SCAN_edges_seconds_on_16_CPUs": 103, "structure_relaxed_by_PET_MAD": {"cell_angstrom": [[6.755, 0.0, 0.0], [-0.245, 13.131, 0.0], [0.0, 0.0, 27.066]], "elements": ["O", "O", "O", "O", "O", "O", "Zr", "Zr", "O", "O", "Zr", "Zr", "Zr", "Zr", "O", "O", "Zr", "Zr", "O", "O", "O", "O", "O", "O", "O", "O", "O", "O", "O", "O", "Zr", "Zr", "O", "O", "Zr", "Zr", "Zr", "Zr", "O", "O", "Zr", "Zr", "O", "O", "O", "O", "O", "O", "O", "O", "O", "O", "O", "O", "Zr", "Zr", "O", "O", "Zr", "Zr", "Zr", "Zr", "O", "O", "Zr", "Zr", "O", "O", "O", "O", "O", "O", "Co", "Co", "Co", "Co", "Co", "Co", "Co", "Co", "Co", "Co", "Co", "Co", "Co", "Co", "Co", "Co", "Co", "Co", "Co", "Co", "Co", "Co", "Co", "Co", "Co", "Co", "Co", "Co", "Co", "Co", "Co", "Co", "Co", "Co", "Co", "Co", "Co", "Co", "Co", "Co", "Co", "Co", "Co", "Co", "Co", "Co", "Co", "Co", "Co", "Co", "Co", "Co", "Co", "Co", "Co", "Co", "Co", "Co", "Co", "Co", "Co", "Co", "Co", "Co", "Co", "Co", "Co", "Co"], "positions_angstrom": [[1.728, 1.572, 5.5], [4.982, 8.137, 5.5], [4.702, 2.448, 5.938], [1.202, 9.013, 5.938], [3.224, 5.801, 6.017], [6.479, 12.367, 6.017], [6.711, 1.498, 6.373], [3.211, 8.064, 6.373], [0.113, 3.634, 6.358], [3.368, 10.199, 6.358], [4.855, 4.407, 6.643], [1.355, 10.973, 6.643], [1.436, 5.115, 6.913], [4.691, 11.681, 6.913], [6.225, 6.0, 6.698], [2.725, 12.566, 6.698], [3.099, 1.501, 6.938], [6.354, 8.067, 6.938], [2.896, 3.671, 7.44], [6.15, 10.236, 7.44], [5.1, 0.525, 7.634], [1.6, 7.091, 7.634], [1.13, 1.45, 7.989], [4.385, 8.015, 7.989], [5.102, 4.09, 8.623], [1.602, 10.656, 8.623], [1.15, 4.805, 9.0], [4.405, 11.371, 9.0], [3.37, 1.708, 9.226], [-0.13, 8.273, 9.226], [3.125, 3.917, 9.546], [6.38, 10.483, 9.546], [3.343, 5.962, 9.634], [-0.157, 12.528, 9.634], [4.875, 0.29, 9.808], [1.375, 6.855, 9.808], [1.389, 0.954, 9.969], [4.644, 7.52, 9.969], [6.167, 1.838, 10.185], [2.657, 8.414, 10.192], [6.386, 3.865, 10.269], [2.903, 10.449, 10.215], [6.15, 6.078, 10.557], [2.679, 12.669, 10.582], [1.616, 2.984, 10.816], [4.876, 9.555, 10.772], [4.427, 3.8, 11.194], [0.937, 10.438, 11.12], [1.596, 6.261, 11.817], [4.869, 12.84, 11.841], [1.182, 0.664, 12.178], [4.375, 7.263, 12.138], [6.636, 4.053, 12.45], [3.16, 10.615, 12.341], [6.368, 6.321, 12.651], [2.911, 12.853, 12.703], [3.315, 1.763, 12.968], [6.587, 8.326, 12.612], [1.314, 2.615, 13.11], [4.592, 9.218, 12.994], [4.675, 3.326, 13.236], [1.19, 9.828, 13.06], [2.643, 4.218, 13.556], [6.011, 10.597, 13.557], [2.93, 6.317, 13.366], [6.232, 12.773, 13.383], [6.053, 1.744, 13.622], [2.611, 8.462, 13.694], [4.848, 5.43, 13.762], [1.385, 11.845, 13.732], [0.901, 6.426, 14.396], [4.225, 12.244, 14.358], [4.795, 5.977, 15.608], [6.718, 7.574, 15.63], [6.223, 9.972, 15.471], [5.725, 12.283, 15.85], [5.566, 14.645, 15.538], [4.895, 16.812, 15.88], [9.062, 6.747, 15.845], [8.859, 9.062, 15.532], [8.202, 11.45, 15.615], [7.825, 13.787, 15.746], [7.41, 16.06, 15.8], [7.154, 5.195, 15.724], [4.363, 8.332, 15.715], [10.654, 10.7, 15.628], [10.152, 13.03, 15.789], [9.733, 15.27, 15.758], [9.291, 17.518, 15.546], [5.774, 5.035, 17.656], [7.65, 6.585, 17.7], [7.266, 8.915, 17.486], [6.828, 11.199, 17.593], [6.394, 13.538, 17.638], [5.954, 15.83, 17.661], [10.152, 5.771, 17.604], [9.675, 8.102, 17.637], [9.199, 10.408, 17.531], [8.755, 12.73, 17.631], [8.359, 15.049, 17.674], [7.93, 17.41, 17.631], [5.315, 7.338, 17.574], [4.878, 9.673, 17.57], [4.367, 11.959, 17.722], [10.803, 14.308, 17.61], [10.231, 16.597, 17.637], [4.774, 6.04, 19.562], [6.732, 7.585, 19.562], [6.291, 9.902, 19.562], [5.851, 12.219, 19.562], [5.41, 14.537, 19.562], [4.97, 16.854, 19.562], [9.13, 6.812, 19.562], [8.69, 9.13, 19.562], [8.249, 11.447, 19.562], [7.809, 13.764, 19.562], [7.368, 16.082, 19.562], [7.173, 5.268, 19.562], [4.334, 8.357, 19.562], [10.648, 10.674, 19.562], [10.207, 12.992, 19.562], [9.766, 15.309, 19.562], [9.326, 17.626, 19.562], [5.72, 5.01, 21.566], [7.678, 6.555, 21.566], [7.238, 8.872, 21.566], [6.797, 11.189, 21.566], [6.356, 13.507, 21.566], [5.916, 15.824, 21.566], [10.077, 5.782, 21.566], [9.636, 8.1, 21.566], [9.196, 10.417, 21.566], [8.755, 12.734, 21.566], [8.314, 15.052, 21.566], [7.874, 17.369, 21.566], [5.28, 7.327, 21.566], [4.839, 9.645, 21.566], [4.399, 11.962, 21.566], [10.713, 14.279, 21.566], [10.272, 16.596, 21.566]]}, "structure_relaxed_by_DFT": {"cell_angstrom": [[6.755, 0.0, 0.0], [-0.245, 13.131, 0.0], [0.0, 0.0, 27.066]], "elements": ["O", "O", "O", "O", "O", "O", "Zr", "Zr", "O", "O", "Zr", "Zr", "Zr", "Zr", "O", "O", "Zr", "Zr", "O", "O", "O", "O", "O", "O", "O", "O", "O", "O", "O", "O", "Zr", "Zr", "O", "O", "Zr", "Zr", "Zr", "Zr", "O", "O", "Zr", "Zr", "O", "O", "O", "O", "O", "O", "O", "O", "O", "O", "O", "O", "Zr", "Zr", "O", "O", "Zr", "Zr", "Zr", "Zr", "O", "O", "Zr", "Zr", "O", "O", "O", "O", "O", "O", "Co", "Co", "Co", "Co", "Co", "Co", "Co", "Co", "Co", "Co", "Co", "Co", "Co", "Co", "Co", "Co", "Co", "Co", "Co", "Co", "Co", "Co", "Co", "Co", "Co", "Co", "Co", "Co", "Co", "Co", "Co", "Co", "Co", "Co", "Co", "Co", "Co", "Co", "Co", "Co", "Co", "Co", "Co", "Co", "Co", "Co", "Co", "Co", "Co", "Co", "Co", "Co", "Co", "Co", "Co", "Co", "Co", "Co", "Co", "Co", "Co", "Co", "Co", "Co", "Co", "Co", "Co", "Co"], "positions_angstrom": [[1.728, 1.572, 5.5], [4.982, 8.137, 5.5], [4.702, 2.448, 5.938], [1.202, 9.013, 5.938], [3.224, 5.801, 6.017], [6.479, 12.367, 6.017], [6.711, 1.498, 6.373], [3.211, 8.064, 6.373], [0.113, 3.634, 6.358], [3.368, 10.199, 6.358], [4.855, 4.407, 6.643], [1.355, 10.973, 6.643], [1.436, 5.115, 6.913], [4.691, 11.681, 6.913], [6.225, 6.0, 6.698], [2.725, 12.566, 6.698], [3.099, 1.501, 6.938], [6.354, 8.067, 6.938], [2.896, 3.671, 7.44], [6.15, 10.236, 7.44], [5.1, 0.525, 7.634], [1.6, 7.091, 7.634], [1.13, 1.45, 7.989], [4.385, 8.015, 7.989], [5.102, 4.09, 8.623], [1.602, 10.656, 8.623], [1.15, 4.805, 9.0], [4.405, 11.371, 9.0], [3.37, 1.708, 9.226], [-0.13, 8.273, 9.226], [3.125, 3.917, 9.546], [6.38, 10.483, 9.546], [3.343, 5.962, 9.634], [-0.157, 12.528, 9.634], [4.875, 0.29, 9.808], [1.375, 6.855, 9.808], [1.389, 0.954, 9.969], [4.644, 7.52, 9.969], [6.164, 1.846, 10.163], [2.66, 8.414, 10.178], [6.394, 3.876, 10.261], [2.89, 10.454, 10.226], [6.151, 6.077, 10.547], [2.664, 12.664, 10.562], [1.616, 2.988, 10.795], [4.872, 9.554, 10.762], [4.42, 3.784, 11.166], [0.936, 10.412, 11.121], [1.605, 6.254, 11.788], [4.866, 12.829, 11.793], [1.178, 0.683, 12.171], [4.398, 7.246, 12.132], [6.634, 4.063, 12.417], [3.162, 10.613, 12.345], [6.39, 6.319, 12.688], [2.914, 12.855, 12.711], [3.302, 1.773, 12.962], [6.614, 8.333, 12.617], [1.302, 2.644, 13.062], [4.618, 9.22, 12.938], [4.662, 3.316, 13.165], [1.215, 9.836, 13.089], [2.636, 4.21, 13.501], [5.997, 10.618, 13.487], [2.924, 6.3, 13.334], [6.208, 12.767, 13.34], [6.034, 1.752, 13.546], [2.692, 8.456, 13.694], [4.848, 5.376, 13.753], [1.371, 11.862, 13.705], [0.937, 6.425, 14.345], [4.233, 12.389, 14.303], [4.709, 6.06, 15.691], [6.681, 7.674, 15.703], [6.211, 9.978, 15.574], [5.754, 12.356, 15.955], [5.506, 14.696, 15.578], [4.95, 16.915, 15.995], [9.035, 6.801, 15.946], [8.751, 9.159, 15.73], [8.182, 11.535, 15.742], [7.825, 13.851, 15.887], [7.349, 16.125, 15.881], [7.138, 5.243, 15.854], [4.303, 8.367, 15.81], [10.616, 10.754, 15.782], [10.168, 13.1, 15.9], [9.773, 15.334, 15.852], [9.29, 17.567, 15.674], [5.787, 5.125, 17.802], [7.703, 6.662, 17.84], [7.302, 8.971, 17.65], [6.856, 11.252, 17.726], [6.42, 13.605, 17.793], [5.991, 15.901, 17.818], [10.164, 5.856, 17.734], [9.696, 8.184, 17.787], [9.238, 10.482, 17.713], [8.805, 12.783, 17.798], [8.417, 15.132, 17.808], [7.97, 17.478, 17.753], [5.34, 7.41, 17.72], [4.917, 9.737, 17.702], [4.414, 12.022, 17.837], [10.831, 14.366, 17.756], [10.312, 16.686, 17.82], [4.726, 6.074, 19.822], [6.684, 7.619, 19.822], [6.243, 9.936, 19.822], [5.802, 12.254, 19.822], [5.362, 14.571, 19.822], [4.921, 16.888, 19.822], [9.082, 6.847, 19.822], [8.641, 9.164, 19.822], [8.201, 11.481, 19.822], [7.76, 13.799, 19.822], [7.32, 16.116, 19.822], [7.124, 5.302, 19.822], [4.285, 8.392, 19.822], [10.599, 10.709, 19.822], [10.158, 13.026, 19.822], [9.718, 15.343, 19.822], [9.277, 17.661, 19.822], [5.672, 5.044, 21.826], [7.63, 6.589, 21.826], [7.189, 8.906, 21.826], [6.749, 11.224, 21.826], [6.308, 13.541, 21.826], [5.867, 15.858, 21.826], [10.028, 5.817, 21.826], [9.588, 8.134, 21.826], [9.147, 10.451, 21.826], [8.706, 12.769, 21.826], [8.266, 15.086, 21.826], [7.825, 17.403, 21.826], [5.231, 7.362, 21.826], [4.791, 9.679, 21.826], [4.35, 11.996, 21.826], [10.664, 14.314, 21.826], [10.224, 16.631, 21.826]]}, "run_times": ["search of a film's placings with PET-MAD (140 atoms): 78 s on 16 vCPUs (AMD EPYC).", "r²SCAN+rVV10 relaxation of a slab (140 atoms): 780 s on 60 vCPUs (AMD EPYC).", "r²SCAN+rVV10 relaxation of a slab, 4 runs (68 to 72 atoms): 59 to 1,768 s each on 16 vCPUs (AMD EPYC, Intel Xeon).", "r²SCAN+rVV10 levels of a slab (140 atoms): 167 s on 60 vCPUs (AMD EPYC)."]}